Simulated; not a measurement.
{"formula": "SrTi(AsO4)2", "space_group": "P-3", "property": "refractive index and optical absorption", "method": {"name": "r²SCAN by independent particles, moved to HSE06's gap, without excitons, local fields, phonons or spin–orbit coupling", "program": "dft", "known_error": "In our tests on 54 crystals with direct gaps over 1.2 eV, it missed the refractive index measured below the gap by 3% on average, while Abbe numbers were about a quarter too high, and absorption near the edge was often only half the measured."}, "notes": ["The onsets share the error of HSE06's gap. In our tests on 35 oxides of early transition metals to which it gave over 4 eV, HSE06's gap was always wider than the measured one, mostly an edge of absorption, by 1.0 eV on average.", "Coordinates of k are in the reciprocal axes of the conventional cell.", "The remaining notes are on the crystal's structure and ground state.", "In a wide-gap oxide of Ti, V, Nb, Ta, Mo or W, the gap in r²SCAN is typically 0 to 15% below the measured edge of absorption, by our tests."], "structure": {"cell": {"a": 5.113, "c": 7.154}, "sites": [["Sr", "1a", 0, 0, 0], ["Ti", "1b", 0, 0, 0.5], ["As", "2d", "1/3", "2/3", 0.2574], ["O", "2d", "1/3", "2/3", 0.0264], ["O", "6g", 0.0596, 0.3242, 0.3334]], "relaxed_in": "r²SCAN", "starting_structure": "a calculated one from the Alexandria database"}, "values": {"refractive_index_at_long_wavelengths": 1.87, "electronic_permittivity": 3.51, "refractive_index_at_589_nm": 1.91, "refractive_index_at_589_nm_by_polarisation": {"across c": 1.91, "along c": 1.93}, "birefringence_at_long_wavelengths": 0.021, "birefringence_at_589_nm": 0.021, "abbe_number": 29, "onset_of_direct_absorption_at_1_per_μm_eV": 4.52, "onset_above_band_gap_eV": 0.21, "onset_of_direct_absorption_at_10_per_μm_eV": 4.81, "direct_absorption_at_589_nm_per_μm": 0, "efficiency_of_an_ideal_solar_cell_0.5_μm_thick_by_direct_absorption_percent": 0.0}, "ground_state": {"method": "r²SCAN", "program": "dft", "energy_above_hull_meV_per_atom": 49, "magnetic_order": "none"}, "notes_on_the_results": {"notes": ["Every transition is moved up by 1.30 eV, which makes the least direct gap 4.52 eV, as in HSE06. The band gap in HSE06 is 4.31 eV, and without phonons nothing is absorbed between the two.", "The transition across r²SCAN's least direct gap, at a point near k = (0.16, 0.42, 0.06), is weak: its Kane energy 2|p|²/m is 0.07 eV, as a mean over polarisations (0.11 across c and 0.00 along c). No transition at that point up to 3.0 eV higher has a mean Kane energy of 1 eV.", "The polarisations' onsets lie close together: their spread, from where one reaches 1 per μm to where all do, is 0.01 eV.", "Up to 12 eV, the mean ε₂, smoothed by 0.1 eV, has peaks of 4.4 at 5.7 eV, 2.5 at 6.7 eV, 3.9 at 8.0 eV and 2.9 at 9.5 eV."]}, "run_times": {"this_property": ["HSE06 single point with band energies (12 atoms, 36 k-points, bands at 5 k-points): 15 s on 16 vCPUs (AMD EPYC).", "r²SCAN single point with independent-particle optics (12 atoms, 150 k-points, 75-point k-mesh for the optics, 96 bands, k·p interpolation between the k-points): 31 s on 4 vCPUs (AMD EPYC).", "r²SCAN single point with independent-particle optics (12 atoms, 150 k-points, 1 k-point for the optics, 30 empty bands): 13 s on 4 vCPUs (AMD EPYC).", "Together these used 6.9 vCPU-minutes."]}}